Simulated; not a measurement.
{"formula": "Ba3Bi2S7", "space_group": "C2/m", "property": "relaxed structure and formation energy", "method": {"name": "r²SCAN+rVV10", "program": "dft"}, "notes": ["A learned potential took the relaxation's first steps, and DFT finished it. No distortion of lower symmetry was looked for, except any that an order of spins or orbitals brings, so the crystal may be unstable against one.", "The values with spin–orbit coupling rest on a further run, with no atom moved. All the others leave it out. In our tests on four compounds of Pb, formation energies lay 0.12 eV per atom below measured enthalpies on average without the coupling, and 0.03 below with it.", "The hull is built from a list of measured and predicted phases of these elements, in the same method. Most of those were relaxed by a learned potential and then loosely by DFT, which in a few left the potential's cell as it was.", "Without spin–orbit coupling, which lowers free atoms of Tl, Pb, Bi and Po, the cohesive energy is too high.", "A label such as Ba1 counts that element's sites, in the structure's order.", "The formation energy is relative to bcc Ba, rhombohedral Bi and orthorhombic S₈."], "caution": "Some of these results are doubtful; see the notes after them.", "values": {"formation_energy_eV_per_atom": -1.465, "energy_above_hull_meV_per_atom": 0, "cohesive_energy_eV_per_atom": 4.24, "band_gap_eV": 1.83, "gap_is_direct": false, "least_direct_gap_eV": 1.93, "density_g_per_cm3": 5.05, "volume_Å3_per_atom": 28.9, "magnetic_order": "none", "formation_energy_with_spin_orbit_eV_per_atom": -1.423, "band_gap_with_spin_orbit_eV": 1.75, "least_direct_gap_with_spin_orbit_eV": 1.85, "dimensions_of_bonding": 3, "is_polar": false, "nearest_neighbours_Å": {"S–S": 2.09, "Bi–S": 2.5, "Ba–S": 3.14}, "neighbours": {"Ba1": "9 S at 3.22 to 3.44 Å", "Ba2": "8 S at 3.14 to 3.33 Å", "Bi1": "4 S (2 at 2.51 and 2 at 2.85 Å, the nearest two 94° apart) [BiS₄, all to one side, with angles of 86, 89, 94 and 174°]", "Bi2": "5 S (4 at 2.50 to 2.84 and 1 at 3.22 Å)", "S1": "1 S at 2.09 Å and 4 Ba (2 at 3.14, 1 at 3.22 and 1 at 3.26 Å)", "S2": "1 S at 2.09 Å, 1 Bi at 2.69 Å (S–S–Bi 109°) and 2 Ba at 3.27 Å", "S3": "2 Bi at 2.50 and 3.22 Å and 3 Ba (2 at 3.24 and 1 at 3.28 Å)", "S4": "2 Bi at 2.84 and 2.85 Å (87° apart) and 4 Ba at 3.20 to 3.44 Å", "S5": "1 Bi at 2.51 Å and 4 Ba at 3.17 to 3.28 Å"}, "shortest_distances_of_other_pairs_Å": {"Bi–Bi": 3.92}, "lowest_mixture_of_other_formulas": [{"formula": "BaBi2S4", "space_group": "P-6", "share_of_atoms": 0.583, "formation_energy_eV_per_atom": -1.084, "structure_is_from": "the Materials Project"}, {"formula": "BaS", "space_group": "Fm-3m", "share_of_atoms": 0.25, "formation_energy_eV_per_atom": -2.448, "structure_is_from": "the Materials Project"}, {"formula": "BaS3", "space_group": "P-42_1m", "share_of_atoms": 0.167, "formation_energy_eV_per_atom": -1.321, "structure_is_from": "the Materials Project"}], "energy_above_that_mixture_meV_per_atom": -1}, "structure": {"cell": {"a": 13.105, "b": 12.35, "c": 9.249, "beta": 112.06}, "sites": [["Ba", "4i", 0.0623, 0, 0.2373], ["Ba", "8j", 0.1788, 0.2441, 0.7026], ["Bi", "4g", 0, 0.2833, 0], ["Bi", "4i", 0.4362, 0, 0.6674], ["S", "4i", 0.1245, 0, 0.6086], ["S", "4i", 0.279, 0, 0.7893], ["S", "4i", 0.3324, 0, 0.379], ["S", "8j", 0.0771, 0.2709, 0.3312], ["S", "8j", 0.1409, 0.1445, 0.0032]], "relaxed_in": "r²SCAN+rVV10", "before_relaxation": {"source": "a guess, made by putting other elements into another crystal's structure, and relaxing or resizing it with learned potentials", "space_group": "C2/c", "cell": {"a": 18.399, "b": 12.459, "c": 13.252, "beta": 110.04}, "sites": [["Ba", "8f", 0.1005, 0.0059, 0.1725], ["Ba", "8f", 0.1022, 0.4936, 0.1729], ["Ba", "8f", 0.1316, 0.2509, 0.4441], ["Bi", "8f", 0.0811, 0.2562, 0.8982], ["Bi", "8f", 0.2455, 0.0316, 0.9978], ["S", "8f", 0.0535, 0.2505, 0.1818], ["S", "8f", 0.0626, 0.2507, 0.6439], ["S", "8f", 0.0837, 0.4775, 0.9105], ["S", "8f", 0.085, 0.0199, 0.9118], ["S", "8f", 0.1402, 0.2499, 0.1148], ["S", "8f", 0.2476, 0.1051, 0.638], ["S", "8f", 0.249, 0.3948, 0.6386]]}}, "notes_on_the_results": {"notes": ["The crystal's relaxation began in space group C2/c with 48 atoms in the primitive cell, and ended within 0.03 Å of the higher symmetry of space group C2/m.", "Through its 9 S, Ba1 shares faces with 5 Ba and 2 Bi, edges with 3 Ba, and corners with 4 Ba and 4 Bi. Through its 8 S, Ba2 shares faces with 2 Ba, edges with 5 Ba and 5 Bi, and corners with 5 Ba and 1 Bi. Through its 4 S, Bi1 shares faces with 2 Ba, edges with 4 Ba, and corners with 2 Ba and 2 Bi (Bi–S–Bi 87°). Through its 5 S, Bi2 shares edges with 6 Ba and 1 Bi, and corners with 4 Ba and 2 Bi (Bi–S–Bi 87°).", "No other structure of this formula was found to lie lower.", "No moments survive from a start with parallel spins.", "The band gap is indirect, from a point near k = (0.23, 0.67, −0.13) to a point near k = (0.67, 0, −0.5). The least direct gap lies at a point near k = (0.74, 0, −0.12). Here k is in the reciprocal axes of the conventional cell.", "Spin–orbit coupling narrows the gap in r²SCAN+rVV10 little, if at all. In our tests on such compounds of Pb, Bi or Po, that gap was typically 20 to 30% narrower than HSE06's, which may itself be too wide."], "on_the_method": {"known_error": "On compounds with a large volume per atom in our tests, it missed measured formation enthalpies by 0.06 eV per atom and volumes by 1.7% on average. Its competing phases and elements may have used any of our builds. Put on one zero, their energies agreed within 0.13 meV per atom in nine of ten, but about one magnetic run in fifty ended in another state."}}, "run_times": {"relaxation_and_ground_state": ["The learned potential PET-MAD, first guess at the structure, which DFT may not use (48 atoms): 17 s on 4 vCPUs (AMD EPYC).", "r²SCAN+rVV10 single point, 3 runs: from 11 s (24 atoms, 12 k-points, spin-polarised) to 28 s (48 atoms, 9 k-points, spin-polarised) on 16 vCPUs (AMD EPYC), summing to 53 s.", "r²SCAN+rVV10 single point (24 atoms, 12 k-points): 13 s on 4 vCPUs (AMD EPYC).", "r²SCAN+rVV10 relaxation, 3 runs: from 10 s (24 atoms, 12 k-points, 2 steps) to 45 s (48 atoms, 9 k-points, 10 steps) on 16 vCPUs (AMD EPYC), summing to 77 s.", "r²SCAN+rVV10 single point with band energies, 3 runs (24 atoms, 12 k-points): from 21 s (bands at 61 k-points) to 35 s (bands at 75 k-points) on 16 vCPUs (AMD EPYC), summing to 78 s.", "r²SCAN+rVV10+SOC single point with band energies (24 atoms, 12 k-points, bands at 15 k-points): 33 s on 16 vCPUs (AMD EPYC).", "Together these used 66 vCPU-minutes."]}}